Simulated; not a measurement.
{"formula": "Ti2TaPt3", "space_group": "Imma", "property": "magnetic moments under pressure", "method": {"name": "r²SCAN, from cells of slightly less and more volume with the shape and atoms relaxed, at 0 K", "program": "dft", "known_error": "In our tests of r²SCAN on three strongly magnetic metals, the net moment's fall with pressure was within 12% of the measured one in two of them, but three times too small in YFe₂, and in 29 crystals whose d ln m/d ln V was 1 or more, another meta-GGA found no magnetic order in half, and typically differed by a factor of two in the rest."}, "notes": ["The values leave out spin–orbit coupling.", "The remaining notes are on the crystal's structure and ground state.", "r²SCAN can give a metal moments that are too large, or that the real one lacks, and can choose the wrong order."], "caution": "The crystal's structure or ground state is in some doubt; see the notes after the results.", "structure": {"cell": {"a": 3.974, "b": 7.929, "c": 11.888}, "sites": [["Ti", "4e", 0, 0.25, 0.1659], ["Ti", "4e", 0, 0.25, 0.5025], ["Ta", "4e", 0, 0.25, 0.8313], ["Pt", "4a", 0, 0, 0], ["Pt", "8h", 0, 0.0047, 0.3339]], "relaxed_in": "r²SCAN", "starting_structure": "a calculated one from the Alexandria database"}, "values": {"log_moment_slope_with_log_volume": 2.38, "hydrostatic_bulk_modulus_GPa": 224}, "ground_state": {"method": "r²SCAN", "program": "dft", "energy_above_hull_meV_per_atom": 22, "magnetic_order": "ferromagnetic", "kind_of_order_is_decided_in_this_method": false}, "notes_on_the_results": {"notes": ["With 2% less and more volume (steps of 0.02 in ln V), and the shape and atoms relaxed, in the same magnetic order, the pressure changes by +4.69 and −4.28 GPa, which is a bulk modulus of 224 GPa. Each 1% of volume changes a by 0.37%, b by 0.27% and c by 0.35%.", "The integral of the spin density's size, which is 0.23 μB per atom, changes by −5.05% when squeezed and by +4.46% when stretched, so d ln m/d ln V is 2.38. The net moment changes by −0.052 and +0.044 μB per formula unit.", "The remaining notes are on the crystal's structure and ground state.", "The magnetic order is undecided, since the lowest states are too close to rank with confidence."]}, "run_times": {"this_property": ["r²SCAN relaxation in a fixed cell, 6 runs (12 atoms, 540 k-points, spin-polarised): from 63 s (2 steps) to 94 s (3 steps) on 16 vCPUs (Intel Xeon), summing to 7.7 min."]}}